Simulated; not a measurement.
{"formula": "Ce2AuP3", "space_group": "Pnma", "property": "a calculation that gave no result", "of": {"calculation": "magnetocrystalline anisotropy", "settings": {"functional": "r2SCAN", "self-consistent": false}}, "method": {"name": "magnetocrystalline anisotropy, for the crystal as relaxed in r²SCAN", "program": "dft"}, "notes": ["The remaining notes are on the crystal's structure and ground state.", "r²SCAN leaves the 4f electron of trivalent Ce at the Fermi level, which can make an insulator a metal. A partly filled 4f shell has several states in r²SCAN, and a calculation can end in one that is up to 0.1 eV per atom above the lowest.", "r²SCAN can give a metal moments that are too large, or that the real one lacks, and can choose the wrong order."], "caution": "The crystal's structure or ground state is in some doubt; see the notes after the results.", "structure": {"cell": {"a": 7.714, "b": 4.215, "c": 16.162}, "sites": [["Ce", "4c", 0.099, 0.25, 0.2048], ["Ce", "4c", 0.2381, 0.25, 0.4764], ["Au", "4c", 0.0078, 0.25, 0.6489], ["P", "4c", 0.0307, 0.25, 0.9063], ["P", "4c", 0.201, 0.25, 0.7984], ["P", "4c", 0.3853, 0.25, 0.0885]], "relaxed_in": "r²SCAN", "starting_structure": "a measured one from the Crystallography Open Database"}, "ground_state": {"method": "r²SCAN", "program": "dft", "energy_above_hull_meV_per_atom": 0, "magnetic_order": "ferromagnetic", "kind_of_order_is_decided_in_this_method": false}, "notes_on_the_results": {"notes": ["The anisotropy is not settled, since the spins' response to spin–orbit coupling could not be solved.", "The remaining notes are on the crystal's structure and ground state.", "The magnetic order is undecided, since the lowest states are too close to rank with confidence."]}, "run_times": {"this_calculation": ["r²SCAN single point with force-theorem magnetic anisotropy, with its SCF unconverged (48 atoms, 50 k-points, spin-polarised): 26 min on 16 vCPUs (AMD EPYC).", "r²SCAN single point with force-theorem magnetic anisotropy, stopped by an error (48 atoms, 50 k-points, spin-polarised): 2.2 h on 32 vCPUs (Intel Xeon).", "Together these used 78 vCPU-hours."]}}